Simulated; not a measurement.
{"material": "amorphous SiO₂/largely crystalline HfO₂ with an oxide layer of Rb, at 10.9×10¹⁴ cations/cm²", "family": "thinner and thicker dipole layers between amorphous silica and largely crystalline hafnia", "design": {"dopant": "Rb", "codopant": null, "share": 50, "cations": 12}, "added_cations_1e14_per_cm2": {"Rb": 10.88}, "method": "Learned potentials made this structure. NEP89 quenched the two films, and PET-MAD relaxed them, and then, with every mass set to 25 u, melted the middle of the stack at 5000 K, held it at 3200 K for 4.5 ps, cooled it to 1400 K in 9 ps and then to 100 K, and relaxed it. r²SCAN at 500 eV (PAW, Γ point, dipole correction) then relaxed it for up to 12 steps, towards 0.12 eV/Å. Atoms tagged 0 stayed where the potentials put them, and those tagged 2 moved as one body. The undoped stacks' and crystalline oxides' values were calculated beforehand in the DFT code, with the same PAW files. A threshold shift is the vacuum step of a blank, which is the same stack with a layer of HfO₂, less this stack's. The blank's layer has as many cations as this one. What HSE06 adds to the blank is taken from a blank with eight. No cell was tested for whether bonds still join the silica to the hafnia.", "check_against_measurements": "At this dose the method failed its check. With La, Al and Y, mean shifts from the blank were 0.37 V off, where predicting no shift gives 0.29, though the three came out in the measured order. From the stack with no layer, which wasn't the check's zero, they were 0.20 V off. The measured values were interpolated or scaled from other doses, and the other elements and quantities are unchecked at this one. No measured shift was compared for Rb.", "limits": "There is no silicon channel, gate metal or fixed charge, and the layer was put at the interface by hand. The potentials have no explicit long-range electrostatics. PET-MAD's energies favour large dipoles more than r²SCAN's do, so it probably exaggerates differences between layers. The slab's free faces can set its gap. The melt's height is fixed by an assumed volume for each oxide, which the added thickness mostly repeats.", "note": "This is one small glass. Its step scatters from glass to glass by 0.6 to 1.2 V, depending on the layer, so only the mean of many is a prediction. A state's shares are as the DFT code divides it among the atoms, and another division would give other shares.", "zero_of_the_shifts": "The blank only adds HfO₂ to HfO₂, which should shift nothing, yet its vacuum step lies 0.41 ± 0.05 V from that of the stack with no layer, for an unknown cause. So the zero of these shifts is unsure by about that much, and those from the blank were mostly more negative than the measured ones.", "threshold_shift_of_all_cells_V": {"mean": -2.973, "standard_error": 0.124, "cells": 98, "mean_from_the_stack_with_no_layer": -2.576}, "r2SCAN": {"vacuum_step_hafnia_less_silica_eV": 2.511, "slab_gap_eV": 1.477, "highest_filled_state_shares": {"O": 0.95, "Si": 0.0, "Hf": 0.05, "Rb": 0.01}, "lowest_empty_state_shares": {"O": 0.68, "Si": 0.28, "Hf": 0.0, "Rb": 0.05}, "threshold_shift_V": -4.315, "largest_force_left_eV_per_angstrom": 0.372, "dopants": {"Rb": {"effective_coordination_number": 5.01, "oxygen_bond_angstrom": 2.86, "share_of_its_oxygens_on_Si": 0.69, "share_of_its_oxygens_on_Hf": 0.38}}, "Si_O_Si_bridges": 43, "oxygens_on_one_Si": 10, "O_O_bonds": 0}, "structure_from_the_learned_potentials": {"cell_angstrom": [10.5, 10.5, 31.0], "elements": "O O Si O O O O Si O O O Si O O O Si O Si Si O O O O O O O Si O Si Si O O O Si O O Si O Si O Si O O O O Si O O Si O Si O O O O Si O O Si O O Si Si O O Si Si O Si Si O O O O Hf O O O O O O O O O Hf Hf O Hf Hf O O Hf O Hf O O O Hf O Hf Hf O O O O O O Hf Hf O O O Hf Hf O O Hf O Hf O O Hf O O O Hf O O O O Hf Hf O Hf O O O Hf O O O O Hf Hf Rb Rb O Rb Rb O Rb Rb Rb O O Rb Rb Rb O Rb Rb O", "tags": "100010011000011001001011001001101010111110011001111100111000010011110011221211122212221211122112112121212221221112121211222212211112221121112121111111111111111111", "positions_angstrom": [[8.823, 9.812, 9.181], [10.329, 9.98, 5.531], [3.38, 1.358, 6.234], [6.757, 5.049, 8.428], [0.724, 9.336, 10.054], [6.169, 8.656, 5.731], [4.841, 9.188, 7.913], [3.427, 9.374, 11.384], [5.227, 5.644, 10.672], [3.032, 5.545, 5.306], [8.821, 7.913, 5.607], [7.364, 7.682, 6.274], [7.902, 3.769, 6.459], [6.473, 7.017, 12.551], [3.39, 9.813, 9.795], [0.332, 0.782, 6.35], [10.494, 8.426, 7.64], [5.507, 2.621, 10.169], [10.331, 9.633, 8.729], [9.469, 2.91, 8.455], [8.634, 2.254, 12.157], [4.723, 3.605, 9.055], [4.626, 10.454, 16.931], [5.354, 1.122, 9.535], [10.488, 4.592, 6.751], [1.016, 7.548, 5.34], [10.205, 3.57, 9.763], [3.54, 8.05, 5.968], [9.413, 3.357, 6.895], [5.474, 7.136, 11.317], [6.616, 10.336, 18.45], [0.295, 0.471, 7.953], [0.36, 2.49, 10.721], [10.304, 8.426, 6.009], [4.073, 7.884, 11.607], [1.853, 0.997, 5.914], [0.469, 9.447, 11.692], [7.631, 5.818, 14.7], [3.77, 1.582, 12.075], [5.026, 5.287, 14.006], [10.331, 2.042, 12.239], [9.912, 2.078, 6.027], [6.963, 6.157, 5.971], [9.119, 4.39, 10.668], [0.802, 4.67, 9.23], [3.625, 4.202, 6.072], [1.872, 6.428, 7.472], [2.044, 9.302, 12.189], [5.858, 7.963, 8.55], [4.885, 6.622, 8.351], [5.29, 5.183, 9.119], [10.488, 0.43, 12.217], [3.558, 1.579, 7.841], [3.666, 2.724, 5.383], [5.557, 8.142, 18.507], [3.719, 0.851, 9.323], [3.055, 2.033, 13.36], [4.324, 0.111, 5.767], [2.386, 6.914, 5.988], [5.187, 4.408, 6.44], [7.48, 7.823, 7.874], [6.52, 5.621, 13.597], [4.714, 9.126, 6.312], [2.556, 3.998, 7.296], [9.979, 8.379, 12.263], [7.95, 3.564, 11.485], [5.816, 9.354, 17.379], [3.034, 1.693, 10.546], [6.7, 4.818, 6.817], [1.29, 4.928, 7.708], [7.177, 4.466, 12.525], [6.174, 8.077, 10.131], [6.391, 5.716, 25.63], [1.141, 8.47, 23.869], [2.889, 3.148, 20.164], [1.133, 5.742, 23.678], [3.667, 7.285, 20.732], [4.36, 0.005, 12.116], [7.886, 4.902, 19.759], [4.645, 8.472, 23.857], [4.644, 0.497, 23.672], [6.392, 0.466, 25.625], [9.811, 7.063, 21.901], [2.889, 5.717, 25.624], [9.894, 9.59, 24.167], [8.14, 1.753, 25.262], [2.88, 1.905, 21.87], [8.14, 7.002, 25.259], [1.19, 0.722, 21.462], [6.467, 8.725, 16.081], [1.468, 4.54, 19.875], [4.641, 1.754, 25.256], [4.64, 3.22, 23.867], [4.403, 0.523, 21.599], [6.426, 4.598, 22.005], [9.891, 8.155, 25.694], [4.625, 4.682, 19.934], [8.398, 0.737, 21.634], [6.389, 8.157, 25.681], [4.688, 5.89, 21.552], [4.641, 7.007, 25.251], [7.48, 2.172, 20.784], [6.389, 2.907, 25.691], [4.904, 2.098, 20.398], [1.137, 3.218, 23.866], [9.888, 5.713, 25.63], [8.147, 8.467, 23.869], [10.0, 8.484, 20.526], [9.886, 4.336, 24.159], [9.888, 2.905, 25.687], [8.331, 7.491, 19.796], [9.845, 4.606, 21.961], [8.135, 5.945, 21.446], [2.888, 4.338, 24.159], [10.025, 9.751, 22.118], [2.894, 8.156, 25.68], [2.703, 8.636, 19.652], [9.894, 0.464, 25.638], [5.002, 1.318, 18.461], [4.096, 10.256, 19.733], [2.889, 2.906, 25.686], [2.894, 9.589, 24.155], [8.147, 0.491, 23.681], [4.642, 5.742, 23.674], [2.886, 4.753, 22.034], [1.139, 1.753, 25.258], [2.896, 0.465, 25.623], [2.841, 9.786, 22.027], [8.488, 9.936, 20.124], [6.32, 10.016, 21.812], [6.414, 3.603, 20.016], [6.391, 4.338, 24.161], [8.138, 3.213, 23.867], [1.138, 7.004, 25.258], [3.464, 2.562, 18.181], [1.09, 7.235, 20.119], [8.139, 5.741, 23.677], [0.999, 5.671, 21.467], [6.311, 2.824, 18.133], [6.378, 7.162, 21.386], [1.137, 0.495, 23.677], [2.617, 8.325, 17.791], [6.398, 9.589, 24.156], [6.758, 8.774, 20.067], [7.349, 0.811, 7.574], [8.766, 3.423, 15.021], [0.309, 2.949, 13.408], [7.562, 10.216, 11.535], [7.002, 6.125, 17.394], [1.494, 1.806, 19.787], [3.898, 8.462, 15.007], [9.121, 7.041, 10.109], [9.761, 3.056, 19.264], [0.999, 9.794, 19.925], [7.059, 3.008, 10.223], [4.655, 2.796, 15.397], [2.45, 4.636, 12.713], [8.694, 8.32, 14.703], [10.036, 1.778, 21.669], [1.674, 0.438, 17.422], [3.02, 5.69, 17.839], [5.054, 2.583, 11.718]]}, "structure_after_r2SCAN": {"cell_angstrom": [10.5, 10.5, 31.0], "elements": "O O Si O O O O Si O O O Si O O O Si O Si Si O O O O O O O Si O Si Si O O O Si O O Si O Si O Si O O O O Si O O Si O Si O O O O Si O O Si O O Si Si O O Si Si O Si Si O O O O Hf O O O O O O O O O Hf Hf O Hf Hf O O Hf O Hf O O O Hf O Hf Hf O O O O O O Hf Hf O O O Hf Hf O O Hf O Hf O O Hf O O O Hf O O O O Hf Hf O Hf O O O Hf O O O O Hf Hf Rb Rb O Rb Rb O Rb Rb Rb O O Rb Rb Rb O Rb Rb O", "tags": "100010011000011001001011001001101010111110011001111100111000010011110011221211122212221211122112112121212221221112121211222212211112221121112121111111111111111111", "positions_angstrom": [[8.837, 9.784, 9.203], [10.329, 9.98, 5.531], [3.38, 1.358, 6.234], [6.757, 5.049, 8.428], [0.757, 9.345, 10.029], [6.169, 8.656, 5.731], [4.841, 9.188, 7.913], [3.511, 9.407, 11.42], [5.218, 5.689, 10.665], [3.032, 5.545, 5.306], [8.821, 7.913, 5.607], [7.364, 7.682, 6.274], [7.902, 3.769, 6.459], [6.847, 7.056, 12.283], [3.445, 9.812, 9.817], [0.332, 0.782, 6.35], [10.494, 8.426, 7.64], [5.492, 2.649, 10.196], [10.331, 9.633, 8.729], [9.469, 2.91, 8.455], [8.648, 2.198, 12.066], [4.723, 3.605, 9.055], [5.479, 11.23, 16.084], [5.334, 1.155, 9.564], [10.488, 4.592, 6.751], [1.016, 7.548, 5.34], [10.21, 3.576, 9.774], [3.54, 8.05, 5.968], [9.413, 3.357, 6.895], [5.582, 7.158, 11.328], [7.523, 11.34, 17.53], [0.295, 0.471, 7.953], [0.39, 2.517, 10.73], [10.304, 8.426, 6.009], [4.256, 7.984, 11.735], [1.853, 0.997, 5.914], [0.538, 9.452, 11.679], [7.987, 5.94, 14.507], [3.682, 1.663, 12.058], [5.276, 5.777, 13.836], [10.33, 2.036, 12.244], [9.912, 2.078, 6.027], [6.963, 6.157, 5.971], [9.118, 4.395, 10.654], [0.808, 4.672, 9.224], [3.625, 4.202, 6.072], [1.872, 6.428, 7.472], [2.106, 9.269, 12.155], [5.851, 7.957, 8.538], [4.89, 6.608, 8.317], [5.292, 5.188, 9.134], [10.583, 0.438, 12.196], [3.558, 1.579, 7.841], [3.666, 2.724, 5.383], [6.631, 9.002, 17.407], [3.721, 0.855, 9.338], [2.941, 2.148, 13.314], [4.324, 0.111, 5.767], [2.386, 6.914, 5.988], [5.187, 4.408, 6.44], [7.48, 7.823, 7.874], [6.821, 5.805, 13.474], [4.714, 9.126, 6.312], [2.556, 3.998, 7.296], [10.104, 8.363, 12.296], [7.972, 3.548, 11.491], [6.855, 10.327, 16.435], [2.981, 1.7, 10.514], [6.7, 4.818, 6.817], [1.29, 4.928, 7.708], [7.194, 4.444, 12.526], [6.157, 8.113, 10.089], [7.082, 6.373, 24.896], [1.832, 9.127, 23.135], [3.58, 3.804, 19.487], [1.824, 6.399, 22.944], [4.543, 7.956, 19.768], [4.332, 0.119, 12.138], [8.584, 5.524, 19.057], [5.336, 9.128, 23.123], [5.335, 1.153, 22.938], [7.083, 1.122, 24.891], [10.504, 7.718, 21.157], [3.58, 6.374, 24.889], [10.585, 10.246, 23.432], [8.831, 2.41, 24.528], [3.567, 2.548, 21.164], [8.831, 7.658, 24.525], [1.86, 1.387, 20.741], [7.622, 9.963, 15.075], [2.137, 5.19, 19.169], [5.332, 2.411, 24.522], [5.331, 3.877, 23.133], [5.118, 1.152, 20.878], [7.098, 5.281, 21.27], [10.582, 8.811, 24.96], [5.316, 5.337, 19.209], [9.079, 1.346, 20.915], [7.08, 8.814, 24.947], [5.382, 6.564, 20.807], [5.332, 7.663, 24.517], [8.141, 2.76, 20.054], [7.08, 3.564, 24.956], [5.573, 2.752, 19.7], [1.828, 3.874, 23.132], [10.579, 6.369, 24.896], [8.838, 9.123, 23.135], [10.691, 9.134, 19.787], [10.577, 4.993, 23.425], [10.579, 3.562, 24.953], [9.049, 8.123, 19.014], [10.521, 5.255, 21.221], [8.841, 6.606, 20.721], [3.579, 4.995, 23.425], [10.711, 10.399, 21.369], [3.586, 8.813, 24.946], [3.391, 9.356, 18.978], [10.586, 1.121, 24.904], [5.703, 2.002, 17.769], [5.01, 10.815, 18.984], [3.58, 3.563, 24.952], [3.585, 10.246, 23.421], [8.838, 1.148, 22.947], [5.333, 6.398, 22.94], [3.588, 5.446, 21.28], [1.83, 2.41, 24.524], [3.587, 1.122, 24.889], [3.54, 10.414, 21.221], [9.136, 10.548, 19.386], [7.019, 10.662, 21.076], [7.111, 4.242, 19.385], [7.082, 4.995, 23.427], [8.829, 3.87, 23.132], [1.829, 7.66, 24.524], [4.154, 3.212, 17.445], [1.863, 7.924, 19.471], [8.83, 6.398, 22.943], [1.668, 6.317, 20.767], [6.946, 3.583, 17.455], [7.096, 7.835, 20.589], [1.828, 1.152, 22.943], [3.242, 9.066, 17.104], [7.089, 10.246, 23.422], [7.448, 9.416, 19.273], [7.392, 0.848, 7.818], [8.65, 2.902, 15.358], [0.233, 2.944, 13.438], [7.635, 10.013, 12.357], [7.044, 6.417, 16.97], [2.22, 2.456, 19.058], [4.586, 8.906, 14.827], [9.012, 7.106, 10.27], [10.465, 3.705, 18.572], [1.649, 10.477, 19.171], [7.033, 3.041, 10.241], [5.048, 3.219, 14.763], [2.2, 4.77, 12.963], [9.598, 8.151, 15.034], [10.7, 2.418, 20.903], [2.29, 1.208, 16.606], [3.53, 6.372, 17.26], [4.963, 2.671, 11.711]]}, "run_times": ["melt and quench of 2 cells with the learned potential PET-MAD, 64 runs (162 atoms): 3,650 to 7,437 s each on 4 vCPUs (AMD EPYC).", "r²SCAN relaxation, 106 runs (162 atoms): 187 to 972 s each on 16 vCPUs (AMD EPYC, Intel Xeon).", "HSE06 single point, 4 runs (162 atoms): 448 to 1,031 s each on 16 vCPUs (AMD EPYC, Intel Xeon).", "r²SCAN relaxation (162 atoms): 435 s on 16 vCPUs (AMD EPYC)."]}